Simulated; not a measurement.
{"formula": "Ag12TeO7", "space_group": "R-3", "property": "electric field gradients and quadrupole couplings", "method": {"name": "r²SCAN", "program": "dft", "known_error": "In our tests on 74 crystals, 83 quadrupole couplings of various elements lay typically 10% from the measured ones, and within 25% four times in five, though small ones can be far off."}, "notes": ["The gradients are for atoms at rest. Vzz is the tensor's principal value of largest size. A coupling is the size of eQVzz/h, for the isotope's tabulated quadrupole moment Q (Stone, IAEA, INDC(NDS)-0833, 2021). A site's number counts its element's sites in the structure's order.", "Spin–orbit coupling is left out, which can move the gradients at and beside Te. In our tests it moved some heavy elements' by next to nothing, and Bi's in Bi₂Se₃ by over half."], "caution": "Some of these results are doubtful; see the notes after them.", "values": {"sites": {"Ag1": {"Vzz_1e21_V_per_m2": 7.3, "asymmetry": 0.77}, "Ag2": {"Vzz_1e21_V_per_m2": 6.55, "asymmetry": 0.65}, "Te": {"Vzz_1e21_V_per_m2": 0.58, "asymmetry": 0.0}, "O1": {"Vzz_1e21_V_per_m2": -7.45, "asymmetry": 0.0, "Vzz_axis": "along c", "isotope": "17O", "quadrupole_coupling_size_MHz": 4.61, "highest_NQR_line_MHz": 1.38}, "O2": {"Vzz_1e21_V_per_m2": 9.18, "asymmetry": 0.22, "Vzz_axis": "towards a neighbouring Te", "isotope": "17O", "quadrupole_coupling_size_MHz": 5.68, "highest_NQR_line_MHz": 1.69}}}, "structure": {"cell": {"a": 11.413, "c": 7.824}, "sites": [["Ag", "18f", 0.0142, 0.4059, 0.6908], ["Ag", "18f", 0.072, 0.8735, 0.3549], ["Te", "3a", 0, 0, 0], ["O", "3b", 0, 0, 0.5], ["O", "18f", 0.0711, 0.9087, 0.8593]], "relaxed_in": "r²SCAN", "starting_structure": "a calculated one from the Alexandria database"}, "ground_state": {"method": "r²SCAN", "program": "dft", "energy_above_hull_meV_per_atom": 61, "magnetic_order": "none"}, "notes_on_the_results": {"notes": ["By Löwdin's projections, O1's p orbital along the axis of Vzz holds 1.83 electrons, and the two across it 1.67 each on average; O2's p orbital along the axis of Vzz holds 1.53 electrons, and the two across it 1.79 each on average. These counts move charge from anions to cations, so they compare only between sites with like neighbours, and to about 0.03 electron. In our tests such counts followed large changes of a gradient, but not always those of about 10%.", "At Ag1, Ag2 and Te, a coarser mesh of k-points may change the gradient by up to a quarter, or by 0.04 × 10²¹ V/m² where it is small."]}, "run_times": {"this_property": ["r²SCAN single point with electric field gradients, 2 runs (20 atoms): 25 s (7×7×7 k-mesh) and 40 s (9×9×9 k-mesh) on 16 vCPUs (Intel Xeon).", "r²SCAN single point (20 atoms, 7×7×7 k-mesh): 17 s on 16 vCPUs (AMD EPYC).", "Together these used 22 vCPU-minutes."]}}